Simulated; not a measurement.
{"formula": "MgCo4Zn8", "space_group": "I4/mmm", "property": "Bader charges", "method": {"name": "r²SCAN, with Bader's analysis of the density", "program": "our DFT code", "known_error": "In our tests on over 100 crystals, our DFT code's and VASP's mean charges of an element differed by 0.01 e in the median, and by about 0.3 e at most, in perchlorates, where our DFT code's match a calculation with all the electrons."}, "notes": ["Sites are numbered by element in the order of the structure's list, and are given only where an element's atoms differ by 0.05 e or more.", "A Bader charge is not an oxidation state: in a salt it's usually smaller, and in an alloy it also counts how the atoms share the space.", "Our own script averages the atoms' charges, and gives any maximum of the density on a bond between two like atoms of a non-metal or metalloid to those atoms.", "Electrons between the atoms, as in an electride, count as an atom's unless the density has a maximum there.", "The remaining notes are on the crystal's structure and ground state.", "r²SCAN puts the magnetic metals Cr, Fe and Co too low in energy beside many of their compounds, so one that has been made can seem unstable, most of all where that element is among its competing phases.", "r²SCAN can give a metal moments that are too large, or that the real one lacks, and can choose the wrong order."], "caution": "The crystal's structure or ground state is in some doubt; see the notes after the results.", "values": {"mean_charges_e": {"Mg": 1.62, "Co": -0.31, "Zn": -0.05}, "charges_of_unlike_sites_e": {"Zn1": -0.02, "Zn2": -0.07}, "mean_basin_volumes_Å3": {"Mg": 6.3, "Co": 13.4, "Zn": 14.7}}, "structure": {"cell": {"a": 8.515, "c": 4.893}, "sites": [["Mg", "2a", 0, 0, 0], ["Co", "8f", 0.25, 0.25, 0.25], ["Zn", "8i", 0.3286, 0, 0], ["Zn", "8j", 0.2764, 0.5, 0]], "relaxed_in": "r²SCAN", "starting_structure": "a calculated one from the Alexandria database"}, "ground_state": {"method": "r²SCAN", "program": "our DFT code", "energy_above_hull_meV_per_atom": 32, "magnetic_order": "ferromagnetic", "kind_of_order_is_decided_in_this_method": false}, "notes_on_the_results": {"notes": ["The remaining notes are on the crystal's structure and ground state.", "The magnetic order is undecided, since the lowest states are too close to rank with confidence."]}, "run_times": {"this_property": ["Our DFT code, r²SCAN single point with Bader charges (13 atoms, 500 k-points, spin-polarised): 35 s on 16 vCPUs (AMD EPYC)."]}}